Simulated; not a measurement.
{"material": "amorphous SiO₂/largely crystalline HfO₂ with an oxide layer of 50% Sr and 50% Y", "family": "dipole layers between amorphous silica and largely crystalline hafnia", "design": {"dopant": "Sr", "codopant": "Y", "share": 50}, "added_cations_1e14_per_cm2": {"Sr": 3.63, "Y": 3.63}, "method": "Learned potentials made this structure. NEP89 quenched the two films, and PET-MAD relaxed them, and then, with every mass set to 25 u, melted the middle of the stack at 5000 K, held it at 3200 K for 4.5 ps, cooled it to 1400 K in 9 ps and then to 100 K, and relaxed it. r²SCAN at 500 eV (PAW, Γ point, dipole correction) then relaxed it for up to 12 steps, towards 0.12 eV/Å. Atoms tagged 0 stayed where the potentials put them, and those tagged 2 moved as one body. The undoped stacks' and crystalline oxides' values were calculated beforehand in the DFT code, with the same PAW files. A threshold shift is the vacuum step of a blank, which is the same stack with a layer of HfO₂, less this stack's.", "check_against_measurements": "This method missed its check: for six elements, differences between mean shifts were 0.32 V off, where 0.25 was allowed and predicting no change gives 0.44. That supports a large change's direction, and not its size. The other quantities are unchecked. Measured with Sr alone, in other stacks: the most negative of five caps of unknown dose (Kirsch et al., Applied Physics Letters, 2008), whose shifts were 0.25 to 0.6 V in size (Sivasubramani et al., VLSI Symposium 2007). Measured with Y alone, in other stacks: −0.14 V for 0.1 nm of its oxide, and −0.22 V for 0.7 nm (Zheng et al., IEEE Transactions on Electron Devices, 2022).", "limits": "There is no silicon channel, gate metal or fixed charge, and the layer was put at the interface by hand. The potentials have no explicit long-range electrostatics. PET-MAD's energies favour large dipoles more than r²SCAN's do, so it probably exaggerates differences between layers. The slab's free faces can set its gap. The melt's height is fixed by an assumed volume for each oxide, which the added thickness mostly repeats.", "note": "This is one small glass. Its step scatters from glass to glass by 0.6 to 1.2 V, depending on the layer, so only the mean of many is a prediction. A state's shares are as the DFT code divides it among the atoms, and another division would give other shares.", "zero_of_the_shifts": "The blank only adds HfO₂ to HfO₂, which should shift nothing, yet its vacuum step lies 0.26 ± 0.05 V from that of the stack with no layer, for an unknown cause. So the zero of these shifts is unsure by about that much, and those from the blank were mostly more negative than the measured ones.", "threshold_shift_of_all_cells_V": {"mean": -0.611, "standard_error": 0.078, "cells": 128, "mean_from_the_stack_with_no_layer": -0.346}, "r2SCAN": {"vacuum_step_hafnia_less_silica_eV": -1.667, "slab_gap_eV": 2.868, "highest_filled_state_shares": {"O": 0.95, "Si": 0.04, "Hf": 0.0, "Y": 0.0, "Sr": 0.01}, "lowest_empty_state_shares": {"O": 0.38, "Si": 0.01, "Hf": 0.59, "Y": 0.01, "Sr": 0.0}, "threshold_shift_V": 0.166, "largest_force_left_eV_per_angstrom": 0.117, "dopants": {"Sr": {"effective_coordination_number": 4.94, "oxygen_bond_angstrom": 2.544, "share_of_its_oxygens_on_Si": 0.82, "share_of_its_oxygens_on_Hf": 0.29}, "Y": {"effective_coordination_number": 6.02, "oxygen_bond_angstrom": 2.292, "share_of_its_oxygens_on_Si": 0.57, "share_of_its_oxygens_on_Hf": 0.62}}, "Si_O_Si_bridges": 37, "oxygens_on_one_Si": 22, "O_O_bonds": 0}, "structure_from_the_learned_potentials": {"cell_angstrom": [10.5, 10.5, 29.0], "elements": "O Si O O O O Si O O O Si O O O Si O O Si O Si O Si O O O Si O Si Si O Si Si O O O O Si O O O O O Si O O O O O Si Si Si Si O O O O O O O O Si O O Si Si Si O O Si O Si O O Hf O Hf Hf Hf Hf O Hf O Hf Hf O O Hf O Hf O Hf O Hf O O Hf O O O Hf O Hf O O O O O O O O O O Hf O O O O O O O O O O O Hf Hf Hf O Hf O O Hf O O O O Hf O Hf O Hf O O O O O O O O Y O Y Sr Y Sr Y Sr O O O Sr O", "tags": "010100001001101001000101011101000010001111011110110101011011111010010011112211221221121212112222111112212221122121222111122212211112121112222121111111111111111111", "positions_angstrom": [[2.121, 7.28, 5.129], [6.201, 8.483, 9.862], [10.264, 1.556, 7.864], [7.586, 1.977, 12.483], [2.691, 8.242, 7.618], [8.355, 8.876, 6.683], [4.831, 10.38, 6.012], [0.05, 10.174, 5.903], [6.889, 9.942, 12.674], [6.27, 8.581, 8.251], [0.687, 0.964, 6.64], [3.293, 9.681, 11.938], [1.416, 2.653, 9.916], [10.127, 7.461, 5.5], [2.72, 9.714, 13.477], [0.096, 8.623, 7.916], [5.405, 4.219, 6.278], [4.956, 5.672, 10.051], [1.073, 3.748, 7.468], [0.381, 2.865, 8.623], [3.674, 9.359, 5.434], [9.841, 3.219, 17.31], [3.021, 3.514, 5.606], [9.031, 8.506, 13.092], [0.8, 4.905, 5.145], [0.938, 3.405, 11.276], [6.067, 6.146, 13.754], [6.3, 0.943, 12.791], [0.868, 6.426, 5.712], [3.345, 5.43, 10.285], [1.425, 3.586, 5.893], [3.498, 0.993, 8.235], [4.831, 1.484, 5.538], [4.603, 10.494, 7.605], [7.666, 8.456, 10.639], [6.742, 6.724, 6.521], [9.913, 8.779, 6.453], [4.023, 2.496, 7.837], [3.366, 0.769, 9.815], [0.734, 5.033, 11.01], [3.971, 9.38, 14.528], [6.623, 3.927, 15.093], [6.857, 8.356, 6.765], [5.341, 7.227, 10.382], [1.932, 6.51, 18.0], [9.613, 3.631, 9.249], [8.552, 5.071, 13.506], [1.055, 6.288, 7.331], [1.99, 6.14, 10.869], [7.281, 5.36, 14.449], [1.317, 7.613, 8.221], [0.796, 7.458, 17.325], [0.813, 2.128, 5.49], [1.284, 9.065, 13.66], [2.126, 0.716, 7.383], [5.007, 1.247, 11.88], [1.836, 3.305, 12.608], [6.137, 9.443, 5.769], [9.095, 0.089, 11.428], [1.466, 7.266, 9.802], [4.22, 0.098, 10.998], [9.964, 2.733, 11.735], [5.746, 4.688, 11.012], [5.452, 5.758, 6.892], [8.214, 9.274, 11.951], [3.242, 7.932, 6.1], [4.287, 6.706, 6.285], [5.435, 9.804, 10.327], [4.372, 2.923, 6.294], [5.309, 5.519, 8.498], [9.167, 1.448, 12.286], [7.67, 6.228, 15.864], [6.186, 4.52, 17.969], [7.563, 6.013, 17.839], [2.616, 3.408, 21.85], [4.366, 4.823, 22.336], [4.126, 0.834, 15.378], [9.842, 5.569, 19.756], [4.365, 10.07, 22.35], [6.12, 5.935, 22.056], [5.997, 8.511, 19.644], [9.614, 3.405, 21.854], [0.865, 4.82, 22.336], [2.184, 8.173, 19.874], [4.382, 5.657, 16.043], [2.615, 0.683, 22.054], [9.557, 8.734, 19.722], [4.364, 8.696, 23.821], [4.589, 0.831, 18.684], [7.862, 3.447, 23.809], [7.799, 0.446, 18.021], [9.678, 10.24, 18.313], [9.616, 2.154, 23.438], [2.615, 8.657, 21.866], [4.362, 3.451, 23.807], [0.867, 10.068, 22.35], [0.389, 7.641, 15.797], [6.054, 9.821, 18.064], [0.764, 0.635, 15.996], [4.851, 3.757, 16.323], [2.638, 0.807, 13.895], [7.868, 4.82, 22.339], [0.865, 6.255, 23.867], [8.11, 0.042, 16.021], [4.366, 1.012, 23.866], [6.113, 3.41, 21.852], [6.113, 8.658, 21.866], [0.527, 7.182, 20.3], [4.089, 7.569, 19.7], [0.866, 1.01, 23.868], [0.868, 3.449, 23.807], [9.699, 1.193, 13.801], [2.616, 7.402, 23.445], [4.359, 4.747, 20.186], [7.871, 6.254, 23.87], [9.615, 0.677, 22.058], [6.118, 0.683, 22.056], [0.897, 9.786, 20.239], [7.912, 4.68, 20.158], [4.463, 2.333, 20.017], [6.651, 1.69, 19.158], [9.617, 5.933, 22.052], [9.614, 8.654, 21.865], [4.366, 6.256, 23.865], [6.133, 3.495, 19.79], [7.864, 10.068, 22.352], [6.116, 2.158, 23.437], [3.276, 0.246, 17.105], [2.649, 3.245, 19.652], [7.808, 9.78, 20.083], [0.951, 4.522, 20.169], [2.616, 2.159, 23.435], [4.548, 9.969, 20.182], [2.614, 5.935, 22.051], [7.994, 7.227, 19.592], [8.472, 2.316, 17.367], [1.187, 0.47, 17.926], [7.866, 1.009, 23.871], [9.617, 7.401, 23.445], [0.866, 8.696, 23.821], [6.118, 7.404, 23.447], [3.441, 3.789, 17.884], [7.861, 8.695, 23.823], [9.845, 7.203, 18.121], [1.433, 8.861, 17.978], [0.56, 2.516, 18.106], [5.365, 1.778, 16.832], [2.496, 1.303, 19.208], [5.982, 7.207, 17.956], [4.059, 5.944, 18.247], [3.493, 2.841, 15.135], [10.033, 9.639, 14.952], [8.2, 4.451, 10.926], [1.251, 2.354, 14.559], [4.118, 4.823, 12.964], [7.988, 2.102, 15.192], [5.565, 7.77, 15.423], [9.416, 4.681, 17.95], [10.074, 3.344, 15.7], [5.938, 1.202, 14.332], [0.144, 6.661, 13.52], [2.309, 6.539, 12.378]]}, "structure_after_r2SCAN": {"cell_angstrom": [10.5, 10.5, 29.0], "elements": "O Si O O O O Si O O O Si O O O Si O O Si O Si O Si O O O Si O Si Si O Si Si O O O O Si O O O O O Si O O O O O Si Si Si Si O O O O O O O O Si O O Si Si Si O O Si O Si O O Hf O Hf Hf Hf Hf O Hf O Hf Hf O O Hf O Hf O Hf O Hf O O Hf O O O Hf O Hf O O O O O O O O O O Hf O O O O O O O O O O O Hf Hf Hf O Hf O O Hf O O O O Hf O Hf O Hf O O O O O O O O Y O Y Sr Y Sr Y Sr O O O Sr O", "tags": "010100001001101001000101011101000010001111011110110101011011111010010011112211221221121212112222111112212221122121222111122212211112121112222121111111111111111111", "positions_angstrom": [[2.121, 7.28, 5.129], [6.228, 8.519, 9.861], [10.264, 1.556, 7.864], [7.646, 2.08, 12.416], [2.691, 8.242, 7.618], [8.355, 8.876, 6.683], [4.831, 10.38, 6.012], [0.05, 10.174, 5.903], [6.908, 10.058, 12.633], [6.27, 8.581, 8.251], [0.687, 0.964, 6.64], [3.394, 9.753, 11.95], [1.443, 2.683, 9.886], [10.127, 7.461, 5.5], [2.772, 9.899, 13.457], [0.096, 8.623, 7.916], [5.405, 4.219, 6.278], [4.972, 5.712, 10.046], [1.073, 3.748, 7.468], [0.381, 2.865, 8.623], [3.674, 9.359, 5.434], [9.925, 3.525, 17.145], [3.021, 3.514, 5.606], [9.036, 8.647, 13.126], [0.8, 4.905, 5.145], [0.962, 3.504, 11.204], [6.202, 6.396, 13.578], [6.345, 1.071, 12.723], [0.868, 6.426, 5.712], [3.36, 5.519, 10.288], [1.425, 3.586, 5.893], [3.498, 0.993, 8.235], [4.831, 1.484, 5.538], [4.603, 10.494, 7.605], [7.692, 8.514, 10.645], [6.742, 6.724, 6.521], [9.913, 8.779, 6.453], [4.023, 2.496, 7.837], [3.361, 0.783, 9.81], [0.748, 5.116, 10.921], [3.989, 9.587, 14.548], [6.666, 4.143, 14.914], [6.857, 8.356, 6.765], [5.373, 7.261, 10.381], [2.063, 6.808, 17.9], [9.632, 3.641, 9.25], [8.626, 5.192, 13.366], [1.055, 6.288, 7.331], [1.998, 6.217, 10.86], [7.363, 5.557, 14.294], [1.317, 7.613, 8.221], [0.922, 7.74, 17.225], [0.813, 2.128, 5.49], [1.322, 9.284, 13.609], [2.126, 0.716, 7.383], [5.072, 1.354, 11.782], [1.888, 3.459, 12.52], [6.137, 9.443, 5.769], [9.131, 0.163, 11.393], [1.467, 7.34, 9.805], [4.277, 0.162, 10.968], [10.015, 2.823, 11.692], [5.742, 4.731, 11.024], [5.452, 5.758, 6.892], [8.239, 9.362, 11.938], [3.242, 7.932, 6.1], [4.287, 6.706, 6.285], [5.472, 9.852, 10.296], [4.372, 2.923, 6.294], [5.309, 5.519, 8.498], [9.224, 1.538, 12.222], [7.792, 6.422, 15.698], [6.29, 4.853, 17.813], [7.677, 6.329, 17.69], [2.748, 3.764, 21.705], [4.499, 5.178, 22.191], [4.187, 1.074, 15.308], [9.978, 5.892, 19.599], [4.498, 10.425, 22.204], [6.253, 6.29, 21.91], [6.129, 8.831, 19.493], [9.747, 3.76, 21.709], [0.998, 5.175, 22.191], [2.329, 8.502, 19.745], [4.498, 5.926, 15.844], [2.748, 1.038, 21.908], [9.681, 9.06, 19.585], [4.497, 9.051, 23.676], [4.693, 1.172, 18.59], [7.994, 3.802, 23.663], [7.899, 0.774, 17.913], [9.783, 10.556, 18.182], [9.749, 2.509, 23.292], [2.748, 9.012, 21.721], [4.495, 3.806, 23.661], [0.999, 10.423, 22.204], [0.488, 7.854, 15.705], [6.156, 10.166, 17.962], [0.864, 0.886, 15.916], [4.93, 4.025, 16.199], [2.728, 1.011, 13.799], [8.0, 5.176, 22.194], [0.998, 6.61, 23.721], [8.174, 0.309, 15.93], [4.499, 1.367, 23.721], [6.245, 3.765, 21.707], [6.246, 9.013, 21.721], [0.661, 7.527, 20.175], [4.236, 7.892, 19.536], [0.999, 1.366, 23.722], [1.001, 3.804, 23.661], [9.757, 1.333, 13.741], [2.749, 7.757, 23.3], [4.492, 5.106, 20.031], [8.004, 6.609, 23.724], [9.748, 1.032, 21.913], [6.25, 1.038, 21.91], [1.038, 10.134, 20.079], [8.032, 5.041, 20.006], [4.592, 2.684, 19.908], [6.773, 2.047, 19.039], [9.75, 6.288, 21.906], [9.746, 9.009, 21.719], [4.498, 6.611, 23.72], [6.252, 3.847, 19.65], [7.997, 10.423, 22.206], [6.249, 2.514, 23.291], [3.364, 0.537, 17.06], [2.788, 3.615, 19.534], [7.935, 10.126, 19.954], [1.08, 4.86, 20.026], [2.749, 2.514, 23.29], [4.648, 10.289, 20.057], [2.747, 6.29, 21.905], [8.079, 7.596, 19.439], [8.554, 2.626, 17.195], [1.293, 0.795, 17.853], [7.999, 1.364, 23.726], [9.75, 7.756, 23.3], [0.999, 9.051, 23.676], [6.25, 7.759, 23.302], [3.564, 4.13, 17.751], [7.994, 9.05, 23.677], [9.968, 7.486, 18.018], [1.519, 9.157, 17.854], [0.626, 2.814, 17.951], [5.451, 2.064, 16.72], [2.604, 1.689, 19.105], [6.122, 7.555, 17.753], [4.21, 6.284, 18.052], [3.555, 3.077, 15.041], [10.119, 9.853, 14.928], [8.202, 4.523, 10.878], [1.329, 2.569, 14.454], [4.174, 5.037, 12.969], [8.059, 2.342, 15.041], [5.755, 8.049, 15.184], [9.53, 4.984, 17.802], [10.175, 3.637, 15.541], [5.986, 1.368, 14.255], [0.151, 6.791, 13.511], [2.286, 6.625, 12.37]]}, "run_times": ["melt and quench of 2 cells with the learned potential PET-MAD, 64 runs (162 atoms): 1,998 to 7,492 s each on 4 vCPUs (AMD EPYC, Intel Xeon).", "r²SCAN relaxation, 128 runs (162 atoms): 122 to 1,138 s each on 16 vCPUs (AMD EPYC, Intel Xeon).", "HSE06 single point, 4 runs (162 atoms): 464 to 1,174 s each on 16 vCPUs (AMD EPYC, Intel Xeon)."]}